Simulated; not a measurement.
{"formula": "Y3MgRh2", "space_group": "P4/mmm", "property": "relaxed structure and formation energy", "method": {"name": "r²SCAN", "program": "dft", "known_error": "On alloys and other crystals with few anions or none in our tests, it missed measured formation enthalpies by 0.05 eV per atom and volumes by 1.5% on average. Its competing phases and elements may have used any of our builds. Put on one zero, their energies agreed within 0.13 meV per atom in nine of ten, but about one magnetic run in fifty ended in another state."}, "notes": ["A learned potential took the relaxation's first steps, and DFT finished it. No distortion of lower symmetry was looked for, except any that an order of spins or orbitals brings, so the crystal may be unstable against one.", "The hull is built from a list of measured and predicted phases of these elements, in the same method. Most of those were relaxed by a learned potential and then loosely by DFT, which in a few left the potential's cell as it was.", "In our tests the cohesive energies of 22 transition metals missed by 0.4 eV per atom on average, and a compound carries its elements' errors in proportion.", "The states at the Fermi level are averaged over about 0.1 eV.", "A label such as Y1 counts that element's sites, in the structure's order.", "The formation energy is relative to hcp Y (ferromagnetic in r²SCAN, unlike the real metal; the moments lower that metal by about 40 meV per Y atom), hcp Mg and fcc Rh.", "Our list of phases has no other structure of this formula, so none was compared."], "structure": {"cell": {"a": 3.473, "c": 11.248}, "sites": [["Y", "1a", 0, 0, 0], ["Y", "2g", 0, 0, 0.2961], ["Mg", "1d", 0.5, 0.5, 0.5], ["Rh", "2h", 0.5, 0.5, 0.1544]], "relaxed_in": "r²SCAN", "before_relaxation": {"source": "a calculated one from the Alexandria database", "space_group": "P4/mmm", "cell": {"a": 3.513, "c": 11.055}, "sites": [["Y", "1a", 0, 0, 0], ["Y", "2g", 0, 0, 0.3004], ["Mg", "1d", 0.5, 0.5, 0.5], ["Rh", "2h", 0.5, 0.5, 0.1578]]}}, "values": {"formation_energy_eV_per_atom": -0.62, "energy_above_hull_meV_per_atom": 47, "cohesive_energy_eV_per_atom": 4.78, "band_gap_eV": 0.0, "states_at_fermi_level_per_eV_per_atom": 0.56, "unenhanced_sommerfeld_coefficient_mJ_per_K2_per_mol_of_atoms": 1.33, "density_g_per_cm3": 6.08, "volume_Å3_per_atom": 22.61, "magnetic_order": "none", "dimensions_of_bonding": 3, "is_polar": false, "nearest_neighbours_Å": {"Y–Rh": 2.93, "Y–Mg": 3.36}, "neighbours": {"Y1": "8 Rh at 3.01 Å and 6 Y (2 at 3.33 and 4 at 3.47 Å)", "Y2": "4 Rh at 2.93 Å, 5 Y (1 at 3.33 and 4 at 3.47 Å) and 4 Mg at 3.36 Å", "Mg": "8 Y at 3.36 Å and 4 Mg at 3.47 Å", "Rh": "8 Y (4 at 2.93 and 4 at 3.01 Å) and 5 Rh at 3.47 Å"}, "shortest_distances_of_other_pairs_Å": {"Mg–Rh": 3.89}, "lowest_mixture_of_other_formulas": [{"formula": "Y5Rh3", "space_group": "P4/ncc", "share_of_atoms": 0.444, "formation_energy_eV_per_atom": -0.737, "structure_is_by_analogy": true}, {"formula": "YMgRh", "space_group": "Pnma", "share_of_atoms": 0.444, "formation_energy_eV_per_atom": -0.664, "structure_is_by_analogy": true}, {"formula": "Y4MgRh", "space_group": "F-43m", "share_of_atoms": 0.111, "formation_energy_eV_per_atom": -0.4, "structure_is_from": "the Materials Project"}], "energy_above_that_mixture_meV_per_atom": 47}, "notes_on_the_results": {"notes": ["No lower state came from starting with parallel or opposed spins."]}, "run_times": {"relaxation_and_ground_state": ["The learned potential PET-MAD, first guess at the structure, which DFT may not use (6 atoms): 17 s on 4 vCPUs (AMD EPYC).", "r²SCAN single point, 11 runs: from 6 s (6 atoms, 256 k-points, light settings) to 23 s (12 atoms, 128 k-points, spin-polarised, light settings) on 4 vCPUs (AMD EPYC), summing to 2.5 min.", "r²SCAN relaxation (6 atoms, 288 k-points, 5 steps): 16 s on 4 vCPUs (AMD EPYC).", "r²SCAN relaxation (6 atoms, 588 k-points, 5 steps): 10 s on 16 vCPUs (AMD EPYC).", "r²SCAN single point with band energies (6 atoms, 324 k-points, bands at 175 k-points): 13 s on 4 vCPUs (AMD EPYC).", "Together these used 16 vCPU-minutes."]}}